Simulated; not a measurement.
{"material": "amorphous SiO₂/largely crystalline HfO₂ with an oxide layer of 75% Sn and 25% Al", "family": "dipole layers between amorphous silica and largely crystalline hafnia", "design": {"dopant": "Sn", "codopant": "Al", "share": 25}, "added_cations_1e14_per_cm2": {"Al": 1.81, "Sn": 5.44}, "method": "Learned potentials made this structure. NEP89 quenched the two films, and PET-MAD relaxed them, and then, with every mass set to 25 u, melted the middle of the stack at 5000 K, held it at 3200 K for 4.5 ps, cooled it to 1400 K in 9 ps and then to 100 K, and relaxed it. r²SCAN at 500 eV (PAW, Γ point, dipole correction) then relaxed it for up to 12 steps, towards 0.12 eV/Å. Atoms tagged 0 stayed where the potentials put them, and those tagged 2 moved as one body. The undoped stacks' and crystalline oxides' values were calculated beforehand in the DFT code, with the same PAW files. A threshold shift is the vacuum step of a blank, which is the same stack with a layer of HfO₂, less this stack's.", "check_against_measurements": "This method missed its check: for six elements, differences between mean shifts were 0.32 V off, where 0.25 was allowed and predicting no change gives 0.44. That supports a large change's direction, and not its size. The other quantities are unchecked. Measured with Al alone, in other stacks: +40 mV for each 10¹⁴/cm² (Suarez-Segovia et al., IEEE Electron Device Letters), and +0.12 V for 0.56 nm of its oxide (Zheng et al., IEEE Transactions on Electron Devices, 2022). No measured shift was compared for Sn.", "limits": "There is no silicon channel, gate metal or fixed charge, and the layer was put at the interface by hand. The potentials have no explicit long-range electrostatics. PET-MAD's energies favour large dipoles more than r²SCAN's do, so it probably exaggerates differences between layers. The slab's free faces can set its gap. The melt's height is fixed by an assumed volume for each oxide, which the added thickness mostly repeats.", "note": "This is one small glass. Its step scatters from glass to glass by 0.6 to 1.2 V, depending on the layer, so only the mean of many is a prediction. A state's shares are as the DFT code divides it among the atoms, and another division would give other shares.", "zero_of_the_shifts": "The blank only adds HfO₂ to HfO₂, which should shift nothing, yet its vacuum step lies 0.26 ± 0.05 V from that of the stack with no layer, for an unknown cause. So the zero of these shifts is unsure by about that much, and those from the blank were mostly more negative than the measured ones.", "threshold_shift_of_all_cells_V": {"mean": 0.015, "standard_error": 0.067, "cells": 117, "mean_from_the_stack_with_no_layer": 0.282}, "r2SCAN": {"vacuum_step_hafnia_less_silica_eV": -2.216, "slab_gap_eV": 1.5, "highest_filled_state_shares": {"O": 0.95, "Si": 0.03, "Hf": 0.01, "Sn": 0.0, "Al": 0.01}, "lowest_empty_state_shares": {"O": 0.5, "Si": 0.02, "Hf": 0.03, "Sn": 0.45, "Al": 0.0}, "threshold_shift_V": 0.847, "largest_force_left_eV_per_angstrom": 0.643, "dopants": {"Al": {"effective_coordination_number": 3.98, "oxygen_bond_angstrom": 1.776, "share_of_its_oxygens_on_Si": 0.38, "share_of_its_oxygens_on_Hf": 0.62}, "Sn": {"effective_coordination_number": 5.12, "oxygen_bond_angstrom": 2.043, "share_of_its_oxygens_on_Si": 0.28, "share_of_its_oxygens_on_Hf": 0.72}}, "Si_O_Si_bridges": 42, "oxygens_on_one_Si": 12, "O_O_bonds": 0}, "structure_from_the_learned_potentials": {"cell_angstrom": [10.5, 10.5, 29.0], "elements": "O O Si O O O O Si Si O O Si O O O Si O O Si Si Si O O Si O O O Si O O Si Si O O O O O Si Si O O O Si Si O O Si O O Si O O O O O O O O O Si O Si Si O O O O Si Si O O Si Hf O O O Hf Hf O O O Hf O Hf O Hf Hf O O Hf Hf O O O O Hf O O O O Hf Hf O Hf Hf O O O O O O O O O Hf Hf Hf Hf O O O O O Hf O O Hf O O O O Hf O O O Hf Hf O O O Hf O O O O Sn O O Sn O Sn O O O O Al Sn Sn O O Al O O O O O Sn", "tags": "10001011101011000110110111110011001110110101000100010101111001010000100011221212111121222222212221121212211211221112122212211111111212221122122111111111111111111111111", "positions_angstrom": [[10.463, 3.417, 9.784], [0.514, 7.755, 7.92], [7.578, 5.099, 5.959], [5.448, 2.96, 7.313], [9.612, 1.321, 11.082], [6.96, 9.418, 5.742], [10.354, 7.83, 12.283], [6.37, 4.417, 15.354], [2.607, 0.548, 9.33], [1.35, 4.02, 5.374], [8.247, 9.798, 13.014], [0.034, 3.964, 6.359], [1.274, 1.407, 9.306], [0.626, 2.792, 12.557], [3.249, 5.728, 5.605], [6.077, 6.374, 8.212], [7.47, 6.648, 5.385], [9.923, 6.539, 9.703], [10.258, 1.751, 9.693], [3.808, 7.034, 6.369], [4.061, 3.881, 11.079], [4.566, 5.254, 11.63], [5.039, 7.69, 5.54], [7.801, 0.653, 13.737], [3.125, 5.726, 16.661], [10.213, 5.084, 14.841], [6.39, 0.949, 10.552], [6.945, 7.463, 10.903], [6.71, 7.757, 7.646], [0.316, 5.029, 7.55], [6.355, 10.125, 9.585], [3.961, 9.468, 11.245], [4.504, 6.445, 7.743], [2.979, 3.756, 7.446], [0.284, 5.276, 11.721], [2.807, 0.053, 10.828], [7.326, 8.901, 10.121], [4.164, 3.02, 8.27], [9.822, 6.672, 11.336], [0.073, 4.506, 17.73], [4.05, 3.232, 5.122], [1.701, 5.57, 9.5], [5.555, 2.891, 5.706], [10.292, 1.427, 12.587], [9.461, 0.794, 8.553], [3.743, 1.508, 8.678], [9.966, 0.881, 7.023], [4.874, 9.447, 9.835], [0.534, 10.145, 6.711], [2.902, 4.169, 5.854], [2.411, 9.718, 8.45], [6.289, 6.445, 9.783], [6.595, 4.036, 5.194], [2.76, 5.442, 13.646], [0.008, 2.388, 6.746], [6.561, 1.502, 13.153], [5.976, 7.688, 12.144], [2.424, 3.727, 11.064], [4.786, 10.367, 12.342], [0.559, 6.25, 8.561], [9.084, 4.483, 5.793], [5.56, 1.232, 11.927], [1.488, 8.949, 7.364], [4.585, 3.859, 9.544], [8.576, 0.774, 6.213], [6.12, 1.372, 5.531], [6.996, 5.216, 7.494], [7.029, 0.372, 6.468], [1.076, 4.398, 10.49], [2.605, 8.134, 6.478], [6.599, 0.377, 8.092], [6.583, 7.89, 6.021], [6.798, 8.952, 18.302], [5.509, 7.17, 18.152], [6.496, 5.552, 23.87], [1.577, 0.304, 22.064], [4.245, 3.837, 19.791], [2.688, 9.051, 22.346], [9.956, 9.362, 15.057], [9.354, 3.802, 21.866], [5.238, 3.304, 15.84], [3.616, 4.402, 15.265], [8.19, 3.657, 18.071], [9.643, 7.315, 19.682], [4.054, 2.054, 23.834], [1.726, 5.624, 18.369], [0.102, 0.301, 23.451], [4.107, 0.305, 21.87], [9.303, 2.054, 23.826], [2.691, 2.054, 22.355], [7.938, 5.551, 22.342], [9.301, 5.557, 23.822], [6.498, 9.047, 23.871], [4.188, 7.65, 14.605], [1.245, 2.052, 23.878], [5.353, 0.298, 23.455], [4.105, 3.801, 21.871], [2.992, 9.12, 20.232], [0.186, 2.135, 19.506], [6.824, 3.799, 22.063], [4.328, 7.321, 19.836], [5.351, 7.299, 23.448], [0.26, 9.075, 20.023], [5.352, 3.8, 23.456], [7.94, 2.051, 22.348], [5.454, 5.575, 20.067], [5.434, 2.022, 20.159], [1.574, 3.802, 22.065], [2.948, 5.537, 20.176], [5.768, 9.021, 16.575], [9.352, 7.301, 21.859], [6.824, 0.3, 22.061], [0.291, 5.536, 19.991], [5.408, 0.695, 18.004], [6.771, 2.086, 18.666], [0.099, 3.802, 23.454], [4.088, 7.686, 16.502], [2.688, 5.554, 22.348], [1.244, 5.554, 23.872], [9.356, 0.306, 21.863], [2.94, 7.369, 18.444], [4.102, 7.299, 21.864], [6.497, 2.048, 23.874], [4.188, 0.35, 19.722], [2.509, 0.539, 18.502], [5.462, 9.146, 19.777], [9.487, 0.202, 19.662], [8.201, 9.125, 20.172], [9.11, 1.63, 13.705], [8.225, 5.443, 20.115], [2.949, 2.101, 20.324], [0.099, 7.301, 23.446], [8.081, 7.349, 18.325], [1.571, 7.302, 22.054], [4.054, 9.05, 23.821], [7.938, 9.05, 22.34], [6.826, 5.551, 18.475], [5.682, 3.777, 18.375], [6.822, 7.301, 22.053], [1.246, 9.048, 23.871], [9.363, 0.239, 16.245], [9.303, 9.052, 23.816], [4.052, 5.554, 23.826], [8.013, 0.259, 18.082], [6.718, 5.525, 16.494], [4.372, 6.734, 12.885], [7.456, 0.477, 15.357], [3.354, 8.094, 11.761], [5.155, 0.389, 15.762], [0.491, 7.334, 18.14], [1.627, 9.104, 18.349], [8.187, 1.98, 20.178], [2.088, 3.275, 15.001], [0.518, 0.042, 12.851], [2.632, 3.641, 18.408], [1.846, 2.125, 18.907], [9.603, 3.892, 19.621], [1.06, 4.359, 13.645], [5.381, 5.159, 14.26], [2.763, 9.11, 16.679], [9.935, 9.218, 13.284], [4.613, 2.541, 11.816], [8.222, 6.637, 11.499], [7.765, 3.674, 15.067], [10.477, 10.246, 17.877], [10.066, 2.031, 16.29], [9.419, 3.865, 16.176]]}, "structure_after_r2SCAN": {"cell_angstrom": [10.5, 10.5, 29.0], "elements": "O O Si O O O O Si Si O O Si O O O Si O O Si Si Si O O Si O O O Si O O Si Si O O O O O Si Si O O O Si Si O O Si O O Si O O O O O O O O O Si O Si Si O O O O Si Si O O Si Hf O O O Hf Hf O O O Hf O Hf O Hf Hf O O Hf Hf O O O O Hf O O O O Hf Hf O Hf Hf O O O O O O O O O Hf Hf Hf Hf O O O O O Hf O O Hf O O O O Hf O O O Hf Hf O O O Hf O O O O Sn O O Sn O Sn O O O O Al Sn Sn O O Al O O O O O Sn", "tags": "10001011101011000110110111110011001110110101000100010101111001010000100011221212111121222222212221121212211211221112122212211111111212221122122111111111111111111111111", "positions_angstrom": [[10.491, 3.408, 9.815], [0.514, 7.755, 7.92], [7.578, 5.099, 5.959], [5.448, 2.96, 7.313], [9.721, 1.255, 11.066], [6.96, 9.418, 5.742], [10.441, 7.682, 12.376], [6.602, 4.011, 15.473], [2.591, 0.568, 9.284], [1.35, 4.02, 5.374], [8.323, 9.612, 13.075], [0.034, 3.964, 6.359], [1.282, 1.451, 9.218], [0.801, 2.606, 12.641], [3.249, 5.728, 5.605], [6.077, 6.374, 8.212], [7.47, 6.648, 5.385], [9.955, 6.516, 9.748], [10.278, 1.752, 9.66], [3.808, 7.034, 6.369], [4.123, 3.841, 11.124], [4.704, 5.158, 11.761], [5.039, 7.69, 5.54], [7.922, 0.498, 13.719], [3.296, 5.822, 16.705], [10.34, 4.936, 14.801], [6.461, 0.878, 10.67], [6.971, 7.462, 10.875], [6.71, 7.757, 7.646], [0.316, 5.029, 7.55], [6.383, 10.128, 9.581], [3.913, 9.522, 11.181], [4.504, 6.445, 7.743], [2.979, 3.756, 7.446], [0.298, 5.183, 11.748], [2.77, 0.107, 10.8], [7.345, 8.891, 10.095], [4.164, 3.02, 8.27], [9.838, 6.601, 11.378], [0.376, 4.567, 17.77], [4.05, 3.232, 5.122], [1.723, 5.569, 9.497], [5.555, 2.891, 5.706], [10.405, 1.295, 12.554], [9.461, 0.794, 8.553], [3.743, 1.508, 8.678], [9.966, 0.881, 7.023], [4.878, 9.496, 9.831], [0.534, 10.145, 6.711], [2.902, 4.169, 5.854], [2.411, 9.718, 8.45], [6.304, 6.428, 9.788], [6.595, 4.036, 5.194], [2.76, 5.557, 13.606], [0.008, 2.388, 6.746], [6.496, 1.232, 13.369], [5.937, 7.737, 12.066], [2.467, 3.786, 11.154], [4.701, 10.333, 12.361], [0.559, 6.25, 8.561], [9.084, 4.483, 5.793], [5.568, 1.152, 12.0], [1.488, 8.949, 7.364], [4.576, 3.83, 9.579], [8.576, 0.774, 6.213], [6.12, 1.372, 5.531], [6.996, 5.216, 7.494], [7.029, 0.372, 6.468], [1.117, 4.396, 10.475], [2.605, 8.134, 6.478], [6.599, 0.377, 8.092], [6.583, 7.89, 6.021], [7.096, 9.054, 18.359], [5.784, 7.38, 18.031], [6.745, 5.675, 23.901], [1.826, 0.427, 22.095], [4.484, 3.953, 19.837], [2.937, 9.174, 22.377], [10.093, 9.332, 15.112], [9.602, 3.925, 21.897], [5.458, 2.714, 15.919], [3.787, 4.686, 15.124], [8.486, 3.777, 18.152], [9.879, 7.404, 19.726], [4.302, 2.177, 23.866], [1.99, 5.723, 18.412], [0.35, 0.423, 23.483], [4.356, 0.428, 21.901], [9.551, 2.176, 23.857], [2.94, 2.176, 22.386], [8.187, 5.674, 22.374], [9.549, 5.679, 23.853], [6.746, 9.17, 23.902], [4.477, 7.182, 14.657], [1.493, 2.175, 23.91], [5.601, 0.421, 23.486], [4.353, 3.924, 21.902], [3.25, 9.246, 20.247], [0.442, 2.224, 19.502], [7.072, 3.922, 22.095], [4.594, 7.462, 19.854], [5.6, 7.422, 23.48], [0.5, 9.191, 20.086], [5.6, 3.923, 23.487], [8.188, 2.174, 22.379], [5.721, 5.75, 19.994], [5.701, 2.122, 20.26], [1.823, 3.925, 22.096], [3.22, 5.679, 20.191], [5.758, 9.376, 16.502], [9.6, 7.423, 21.89], [7.073, 0.423, 22.092], [0.549, 5.647, 20.05], [5.649, 0.928, 18.051], [7.07, 2.242, 18.818], [0.348, 3.924, 23.485], [4.223, 7.799, 16.488], [2.936, 5.676, 22.38], [1.492, 5.677, 23.904], [9.604, 0.428, 21.895], [3.225, 7.511, 18.448], [4.351, 7.422, 21.896], [6.745, 2.171, 23.906], [4.413, 0.478, 19.792], [2.775, 0.634, 18.492], [5.722, 9.286, 19.755], [9.75, 0.307, 19.714], [8.406, 9.238, 20.117], [9.158, 1.528, 13.613], [8.472, 5.588, 20.112], [3.194, 2.197, 20.335], [0.348, 7.424, 23.477], [8.324, 7.446, 18.296], [1.819, 7.425, 22.085], [4.303, 9.172, 23.852], [8.187, 9.173, 22.372], [7.064, 5.666, 18.438], [5.944, 3.853, 18.462], [7.07, 7.424, 22.084], [1.494, 9.171, 23.902], [9.658, 0.27, 16.26], [9.552, 9.175, 23.847], [4.301, 5.677, 23.857], [8.228, 0.405, 18.066], [6.734, 5.284, 16.5], [4.301, 6.82, 12.681], [7.701, 0.416, 15.395], [3.249, 8.145, 11.67], [5.789, 0.777, 16.049], [0.747, 7.424, 18.22], [1.862, 9.199, 18.382], [8.487, 2.091, 20.245], [2.459, 3.324, 14.913], [0.581, -0.103, 12.836], [2.904, 3.748, 18.462], [2.103, 2.228, 18.905], [9.883, 4.012, 19.702], [1.199, 4.24, 13.585], [5.654, 4.534, 14.28], [2.83, 9.123, 16.592], [10.042, 9.088, 13.34], [4.693, 2.504, 11.876], [8.233, 6.657, 11.533], [8.011, 3.276, 15.412], [10.693, 10.291, 17.921], [10.487, 2.012, 16.24], [9.746, 3.803, 16.287]]}, "run_times": ["melt and quench of 2 cells with the learned potential PET-MAD, 64 runs (167 atoms): 3,048 to 6,376 s each on 4 vCPUs (AMD EPYC, Intel Xeon).", "r²SCAN relaxation, 128 runs (167 atoms): 121 to 1,069 s each on 16 vCPUs (AMD EPYC, Intel Xeon).", "HSE06 single point, 2 runs (167 atoms): 649 to 962 s each on 16 vCPUs (Intel Xeon)."]}